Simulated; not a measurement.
{"formula": "SnV4O12", "space_group": "C2", "property": "refractive index and optical absorption", "method": {"name": "r²SCAN by independent particles, moved to HSE06's gap, without excitons, local fields, phonons or spin–orbit coupling", "program": "dft", "known_error": "In our tests on 54 crystals with direct gaps over 1.2 eV, it missed the refractive index measured below the gap by 3% on average, while Abbe numbers were about a quarter too high, and absorption near the edge was often only half the measured."}, "notes": ["The onsets share the error of HSE06's gap. In our tests on 35 oxides of early transition metals to which it gave over 4 eV, HSE06's gap was always wider than the measured one, mostly an edge of absorption, by 1.0 eV on average.", "Coordinates of k are in the reciprocal axes of the conventional cell.", "The remaining notes are on the crystal's structure and ground state.", "In our tests on thirteen oxides of pentavalent V, the gap in r²SCAN was from 13% narrower than the measured one to 30% wider, and more often wider."], "values": {"refractive_index_at_long_wavelengths": 2.01, "electronic_permittivity": 4.03, "refractive_index_at_589_nm": 2.08, "refractive_index_at_589_nm_by_polarisation": {"at 28° from a": 2.04, "at 48° from c": 2.06, "along b": 2.13}, "birefringence_at_long_wavelengths": 0.089, "birefringence_at_589_nm": 0.093, "abbe_number": 21, "onset_of_direct_absorption_at_1_per_μm_eV": 4.34, "onset_above_band_gap_eV": 0.1, "onset_of_direct_absorption_at_10_per_μm_eV": 4.59, "direct_absorption_at_589_nm_per_μm": 0, "efficiency_of_an_ideal_solar_cell_0.5_μm_thick_by_direct_absorption_percent": 0.0}, "structure": {"cell": {"a": 10.219, "b": 8.897, "c": 5.867, "beta": 110}, "sites": [["Sn", "2a", 0, -0.0071, 0], ["V", "4c", 0.1966, 0.3287, 0.9781], ["V", "4c", 0.209, 0.5084, 0.4951], ["O", "4c", 0.1163, -0.0001, 0.3557], ["O", "4c", 0.1297, 0.8295, 0.9466], ["O", "4c", 0.1349, 0.4262, 0.7041], ["O", "4c", 0.1332, 0.1519, 0.9425], ["O", "4c", 0.1496, 0.4215, 0.198], ["O", "4c", 0.1667, 0.6805, 0.4633]], "relaxed_in": "r²SCAN", "starting_structure": "a calculated one from the Materials Project"}, "ground_state": {"method": "r²SCAN", "program": "dft", "energy_above_hull_meV_per_atom": 37, "magnetic_order": "none"}, "notes_on_the_results": {"notes": ["Every transition is moved up by 1.20 eV, which makes the least direct gap 4.34 eV, as in HSE06. The band gap in HSE06 is 4.24 eV, and without phonons nothing is absorbed between the two.", "The transition across r²SCAN's least direct gap, at a point near k = (0.76, 0.02, −0.31), is weak: its Kane energy 2|p|²/m is 0.08 eV, as a mean over polarisations. The first transition at that point whose mean Kane energy is 1 eV or more lies 2.83 eV higher.", "The polarisations' onsets lie close together: their spread, from where one reaches 1 per μm to where all do, is 0.01 eV.", "Up to 11 eV, the mean ε₂, smoothed, has peaks of 6.4 at 5.6 eV and 5.4 at 8.7 eV."]}, "run_times": {"this_property": ["HSE06 single point with band energies (17 atoms, 30 k-points, bands at 6 k-points): 29 s on 16 vCPUs (AMD EPYC).", "r²SCAN single point with independent-particle optics, 2 runs (17 atoms, 75 k-points): 29 s (1 k-point for the optics, 48 empty bands) and 5.5 min (73 empty bands) on 4 vCPUs (AMD EPYC).", "Together these used 32 vCPU-minutes."]}}